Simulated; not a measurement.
{"formula": "Ba3LaTa3O12", "space_group": "R3m", "property": "piezoelectric response", "method": {"name": "r²SCAN, from the Berry phases and stresses of strained cells, the Born charges and the vibrations at Γ, at 0 K", "program": "dft", "known_error": "In our tests of r²SCAN on three crystals like wurtzite, d₃₃ was 2 to 20% from the measured one, and a soft crystal's coefficients, or those whose electrons' and atoms' parts largely cancel, can be much further off."}, "notes": ["The values leave out spin–orbit coupling.", "The remaining notes are on the crystal's structure and ground state.", "In a wide-gap oxide of Ti, V, Nb, Ta, Mo or W, the gap in r²SCAN is typically 0 to 15% below the measured edge of absorption, by our tests."], "structure": {"cell": {"a": 5.751, "c": 27.678}, "sites": [["Ba", "3a", 0, 0, 0], ["Ba", "3a", 0, 0, 0.1546], ["Ba", "3a", 0, 0, 0.5776], ["La", "3a", 0, 0, 0.722], ["Ta", "3a", 0, 0, 0.2901], ["Ta", "3a", 0, 0, 0.4434], ["Ta", "3a", 0, 0, 0.8664], ["O", "9b", 0.1662, 0.8338, 0.3241], ["O", "9b", 0.1656, 0.8344, 0.9091], ["O", "9b", 0.1685, 0.8315, 0.078], ["O", "9b", 0.1689, 0.8311, 0.4934]], "relaxed_in": "r²SCAN", "starting_structure": "a calculated one from the Materials Project"}, "values": {"largest_longitudinal_e_C_per_m2": null, "largest_longitudinal_d_pC_per_N": null, "largest_shear_d_pC_per_N": null, "size_of_hydrostatic_d_pC_per_N": null, "largest_longitudinal_g_mV_m_per_N": null, "largest_thickness_coupling_k2_percent": null, "largest_shear_thickness_coupling_k2_percent": null, "largest_clamped_film_e31f_C_per_m2": null, "largest_harvesting_figure_GPa": null, "e_C_per_m2": null, "d_pC_per_N": null}, "ground_state": {"method": "r²SCAN", "program": "dft", "energy_above_hull_meV_per_atom": 42, "magnetic_order": "none"}, "notes_on_the_results": {"notes": ["No reliable coefficients were found. A vibration at Γ is imaginary, at 165i cm⁻¹, so in r²SCAN the crystal would distort, unless zero-point motion or heat holds it. The response to a strain is given only at a minimum. That vibration's kinetic energy is 100% O. Moving the atoms along the vibration at 165i cm⁻¹ would lower the space group to R3."]}, "run_times": {"this_property": ["r²SCAN DFPT Γ-point phonons, permittivity and Born charges with their ground state (19 atoms, 32 k-points, further k-points of its own for the field's response): 75 s on 4 vCPUs (AMD EPYC 9R45)."]}}